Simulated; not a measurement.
{"formula": "LiCu2F5", "space_group": "Cmcm", "property": "orbital make-up of the electronic states", "method": {"name": "r²SCAN+U (U = 3 eV on Cu), with Löwdin's projections of the states", "program": "our DFT code", "known_error": "In our tests on eleven compounds of Cr to Ni, VASP's U, which acts on other orbitals than our DFT code's, gave the d states 1 to 9 points more of the valence edge, in one made the lowest empty state another band's, and moved the d states' centre up by up to 0.4 eV and the anion's p down by up to 0.6 in the five where those were compared, while another choice of orbitals often changes a share by 10 to 60% of itself."}, "notes": ["Our DFT code projects the states on free atoms' orbitals, made orthogonal by Löwdin's method, and our own script averages over energy, so counts and shares are approximate.", "A shell's centre is the mean energy of the middle 80% of its filled states, over all its element's atoms, and its marks are the means around their 10% and 90% points. Its count includes its share of the bonds, so a formally empty shell has one too.", "What a shell has below the lowest energy that is counted, as in the 2s bands of N, O and F, is left out, so its count can be short.", "Energies are from the valence-band top, and states are counted down to −12 eV. A shell may have gaps between its marks, so its centre is a mean and needn't be a level. Weight in a distant band can pull a mark far out, and the centre too.", "The U lowers the filled states of the shell that it acts on and raises the empty ones, so these figures depend on its size.", "The shares of the highest filled and the lowest empty state are means over any states that are degenerate with them. Those within 0.3 eV can differ, since a flatter band nearby can outweigh that state.", "The rest of the states lies in shells that aren't named, such as most elements' outer s, or in no orbital, as between the atoms. Most metals' empty p shells aren't projected on, so their neighbours' counts and shares take in part of that weight.", "The remaining notes are on the crystal's structure and ground state.", "In our tests on five chlorides and bromides, the gap in r²SCAN with a U was up to 1.5 eV too narrow. We have tested no fluoride, whose gap may be several eV too narrow.", "r²SCAN+U can choose the wrong magnetic order, or give one to a crystal that really has none."], "caution": "The crystal's structure or ground state is in some doubt; see the notes after the results.", "values": {"filled_shells": {"Cu 3d": {"electrons_per_atom": 9.1, "centre_eV": -2.74, "lower_mark_eV": -5.2, "upper_mark_eV": -0.7}, "F 2p": {"electrons_per_atom": 5.7, "centre_eV": -2.9, "lower_mark_eV": -5.1, "upper_mark_eV": -1.0}}, "shares_within_0.3_eV_of_the_valence_band_top_percent": {"Cu 3d": 55, "F 2p": 43, "the rest": 2}, "shares_within_0.3_eV_of_the_conduction_band_bottom_percent": {"Cu 3d": 79, "F 2p": 18, "the rest": 3}, "shares_of_the_highest_filled_state_percent": {"Cu 3d": 52, "F 2p": 46, "the rest": 2}, "shares_of_the_lowest_empty_state_percent": {"Cu 3d": 79, "F 2p": 14, "the rest": 7}}, "structure": {"cell": {"a": 3.827, "b": 10.242, "c": 9.748}, "sites": [["Li", "4c", 0, 0.1968, 0.25], ["Cu", "8f", 0, 0.134, 0.5704], ["F", "4c", 0, 0.7843, 0.25], ["F", "8f", 0, 0.0719, 0.111], ["F", "8f", 0, 0.3329, 0.0729]], "relaxed_in": "r²SCAN+U (U = 3 eV on Cu)", "starting_structure": "a calculated one from the Materials Project"}, "ground_state": {"method": "r²SCAN+U", "program": "our DFT code", "energy_above_hull_meV_per_atom": 46, "magnetic_order": "antiferromagnetic"}, "notes_on_the_results": {"notes": ["The remaining notes are on the crystal's structure and ground state.", "Learned potentials relaxed some other structures of this formula and put them higher, and DFT didn't calculate them, so one may still be lower.", "The electrons with a U may settle in several states, and this is the lowest that a search found in this cell."]}, "run_times": {"this_property": ["Our DFT code, r²SCAN+U single point with density of states (32 atoms, 60 k-points, 528-point k-mesh for the density of states, spin-polarised): 3.3 min on 16 vCPUs (Intel Xeon)."]}}